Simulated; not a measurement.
{"step": "HCHO* → CH2* + O*", "covered_by": "CH2CHCH2*, 3 in the cell, or 2.9 a nm²", "face": "Ir(111)", "about": "Part of a network of reactions for the thermal atomic layer deposition of Ir on itself. The slab was cut from the crystal at rev-vdW-DF2's lattice (a = 3.859 Å), and is 11.1 Å thick, with its lowest 67% of atoms held. In rev-vdW-DF2's tests of this slab with Cl, CO and an adatom, a finer k-mesh than the energies' moved an energy of adsorption by up to 0.02 eV (1.0%), a wider cell (where the site was the same) by 0.05 eV (2.3%), and more held layers by 0.06 eV (2.9%), where the percentages are of those energies' mean size.", "method": "Plane-wave PAW DFT in our DFT code. rev-vdW-DF2 made the structures and vibrations, from starts that learned potentials proposed, and r²SCAN+rVV10, optB88-vdW and RPBE are single points on those structures. optB88-vdW is close kin to rev-vdW-DF2, so their agreement shows little. RPBE has no dispersion, so it binds large fragments too weakly, to the slab and to each other. A star marks what is adsorbed. Energies are electronic, with no zero-point energy unless they say so. PET-MAD ran with D3 dispersion. The slab is Ir96, with its lowest 64 atoms held, in a cell of 1.03 nm² by 27.5 Å, with a dipole correction. Its k-mesh is 2×2 shifted for structures and 3×3 shifted for energies, which are extrapolated from a Gaussian smearing of 0.2 eV. Each energy had a search for lower electronic states. rev-vdW-DF2's also tested for a magnet, and the other methods have spin only where it found one. In a bond or a structure the slab's atoms are marked (s) and the layer's (l), and z is from the slab's highest atom under the layer alone. Atoms count as bonded within 1.22 times the sum of their covalent radii plus 0.1 Å, and hollows of different stacking aren't told apart. Wavenumbers are with the slab held still, so by the reduced mass the stretch of a bond to one of its atoms is too low, by up to about half where that atom is much the lighter. The layer is held still too, so the stretch of a heavy atom's bond to one of its light atoms can be several times too low. The layer's copies are spectators, and whatever the equation names is added to them. Every structure has that same count, which stay whole on the slab but are arranged anew, and its energy is taken against the layer alone, as its own search arranged it, which needn't be the lowest way. What is added can squeeze the spectators into the rest of a small cell, which can cost more than on a wide face at this coverage. Only a metal atom that is added, bare or in a complex, may bond to spectators, and not if one of its ligands is their like. Any other bond to one counts as another species, and so as another step. Whether such a layer would form, or last at a process's temperature, isn't tested here. Each reactant and product is at its lowest found, in a cell of its own with the whole layer.", "the_layer_alone_in_rev-vdW-DF2": {"copies_by_their_bonds": {"C to 1 Ir (×3)": 3}}, "search": "The learned potential PET-MAD began 18 scans and 40 guesses with the bonds half made, tried tops in 64 further arrangements of the spectators, and refined the lowest. DFT tried 3 of its lowest paths, and a lower one may exist. Moves between sites, of the spectators too, are taken to be faster than the step.", "known_errors": ["Against 15 barriers of small molecules on Ru, Rh, Ir and NiAl, derived from measurements (three are those of functionals that match molecular beams, one of them RPBE), the mean absolute error was 0.41 eV (46% of the mean size) in rev-vdW-DF2, 0.50 (55%) in r²SCAN+rVV10, 0.35 (39%) in optB88-vdW and 0.16 (18%) in RPBE. On average rev-vdW-DF2 put the 7 from the gas 0.56 eV (77%) too low, the 5 splittings on the surface 0.29 eV (31%) too low and the 3 recombinations 0.28 eV (22%) too high. In rev-vdW-DF2, 29 differences between them of over 0.2 eV (0.87 on average) were 58% off, and 86% had the right sign. So rev-vdW-DF2 missed our pass mark (0.2 eV and 25%, with differences under 50% off and 85% right in sign). RPBE met it. Trends between faces are barely tested. No measured case had a halogen, a precursor or a large ligand, or was on Mo or a silicide.", "That check is of clean faces. Among spectators only two values were checked, water's binding among O on Ru and CO's barrier to burning among O on Rh (with 0.44 of a layer, against the measured 0.5), and the mean absolute error was 0.18 eV (20% of the mean size) in rev-vdW-DF2, 0.33 (37%) in r²SCAN+rVV10, 0.18 (21%) in optB88-vdW and 0.27 (30%) in RPBE. These are too few for a pass.", "A lower arrangement may exist. A fragment that is no step's reactant has seldom had such a start.", "Of 161 random states and tops on covered faces, a search twice as long from another seed found one lower by over 0.1 eV for 29 (18%), by 1.12 eV at most, and only a higher one for 25. It found one for 1 of the 2 that had none.", "In 14 random cases with no spin in the narrower cells, VASP's r²SCAN+rVV10 gave the saddles' heights over their two ends within 0.008 eV of this program's on average (1.0% of their mean size), and 0.04 eV at worst."], "outcome": "The top is a saddle that was converged on DFT's forces, with a negative curvature along its mode. DFT relaxations from its two sides gave the structures before and after it. Those could stop at 0.05 eV/Å, so either may be a shelf and no true minimum.", "top_above_the_reactants_eV": {"covered": {"rev-vdW-DF2": 1.04, "r²SCAN+rVV10": 1.09, "optB88-vdW": 1.01, "RPBE": 1.08, "range": "0.08 eV, 8% of their mean size (0.08 eV without RPBE)"}, "clean": {"rev-vdW-DF2": 0.98, "r²SCAN+rVV10": 1.03, "optB88-vdW": 0.95, "RPBE": 0.98}}, "top_above_the_free_molecule_eV": {"covered": {"rev-vdW-DF2": -0.01, "r²SCAN+rVV10": -0.22, "optB88-vdW": 0.03, "RPBE": 1.17, "range": "1.39 eV, 389% of their mean size (0.25 eV without RPBE)", "signs": "differ, but only by RPBE's"}, "clean": {"rev-vdW-DF2": -0.09, "r²SCAN+rVV10": -0.3, "optB88-vdW": -0.08, "RPBE": 0.71}}, "top_above_the_products_eV": {"covered": {"rev-vdW-DF2": 1.29, "r²SCAN+rVV10": 1.41, "optB88-vdW": 1.27, "RPBE": 1.3, "range": "0.14 eV, 11% of their mean size (0.14 eV without RPBE)"}, "clean": {"rev-vdW-DF2": 1.15, "r²SCAN+rVV10": 1.25, "optB88-vdW": 1.1, "RPBE": 1.12}}, "reaction_energy_eV": {"covered": {"rev-vdW-DF2": -0.24, "r²SCAN+rVV10": -0.33, "optB88-vdW": -0.26, "RPBE": -0.22, "range": "0.11 eV, 42% of their mean size (0.09 eV without RPBE)", "signs": "agree"}, "clean": {"rev-vdW-DF2": -0.17, "r²SCAN+rVV10": -0.21, "optB88-vdW": -0.15, "RPBE": -0.14}}, "rise_of_the_top_from_the_clean_face_eV": {"rev-vdW-DF2": 0.09, "r²SCAN+rVV10": 0.08, "optB88-vdW": 0.11, "RPBE": 0.45, "range": "0.37 eV, 203% of their mean size (0.03 eV without RPBE)", "signs": "agree"}, "rates": {"about": "By transition-state theory, at kT/h over the highest in free energy of the top and the two sides, with no tunnelling, diffusion or count of equivalent paths. Where two fragments meet, a constant is per site, and is to be multiplied by both coverages. The adsorbate's atoms vibrate harmonically on a rigid slab, with imaginary modes and those under 50 cm⁻¹ raised to that, which understates the entropy of what is loosely bound. They leave out the layer's own vibrations and the entropy of its arrangements.", "°C": [200, 300, 400], "forward": {"rev-vdW-DF2_zero_point_change_to_the_top_eV": -0.07, "rev-vdW-DF2_prefactor_over_the_top_at_300_°C_per_s": "5.7e+12", "log10_rate_constant_per_s": {"rev-vdW-DF2": [2.3, 4.2, 5.5], "r²SCAN+rVV10": [1.9, 3.8, 5.2], "optB88-vdW": [2.7, 4.5, 5.8], "RPBE": [1.9, 3.9, 5.2], "range": [0.8, 0.7, 0.6], "range_without_RPBE": [0.8, 0.7, 0.6]}}, "backward": {"rev-vdW-DF2_zero_point_change_to_the_top_eV": -0.01, "rev-vdW-DF2_prefactor_over_the_top_at_300_°C_per_s": "9.2e+12", "log10_rate_constant_per_s": {"rev-vdW-DF2": [-0.7, 1.7, 3.4], "r²SCAN+rVV10": [-2.0, 0.7, 2.5], "optB88-vdW": [-0.5, 1.9, 3.6], "RPBE": [-0.7, 1.7, 3.4], "range": [1.5, 1.2, 1.1], "range_without_RPBE": [1.5, 1.2, 1.1]}}, "from_the_gas": {"about": "Of an ideal gas that is trapped at every collision, and then either leaves or takes this step, on 15 sites a nm². It assumes a free way to where the path begins, which may be a ready hole in the layer, so the real chance may be orders of magnitude lower.", "collisions_per_site_and_s_at_10_Pa": [15000.0, 13000.0, 12000.0], "log10_chance_per_collision_if_the_way_in_is_free": {"rev-vdW-DF2": [-4.4, -4.3, -4.2], "r²SCAN+rVV10": [-2.2, -2.5, -2.6], "optB88-vdW": [-4.8, -4.6, -4.4], "RPBE": [-16.9, -14.6, -13.0], "range": [14.7, 12.1, 10.4], "range_without_RPBE": [2.6, 2.1, 1.8]}}}, "in_rev-vdW-DF2": {"apart": {"HCHO*": "C to 1 Ir; O to 1 Ir", "CH2*": "C to 2 Ir", "O*": "O to 3 Ir"}, "along_the_path": {"before": {"eV_against_the_top_on_the_structures_mesh": -0.96, "parting_C1–O4_Å": 1.43, "bonded": "C to 1 Ir; O to 2 Ir"}, "top": {"eV_against_the_top_on_the_structures_mesh": 0.0, "parting_C1–O4_Å": 2.21, "bonded": "C to 1 Ir; O to 2 Ir"}, "after": {"eV_against_the_top_on_the_structures_mesh": -0.89, "parting_C1–O4_Å": 2.65, "bonded": "C to 2 Ir; O to 3 Ir"}}, "at_the_top": {"bonds_to_the_slab_Å": {"C1–Ir(s)": [1.91], "O4–Ir(s)": [2.05, 2.06]}, "own_bonds_Å": {"C1–H2": 1.1, "C1–H3": 1.1}, "bader_charge_e": -0.78, "bader_charges_e": {"C1": -0.09, "H2": 0.04, "H3": 0.04, "O4": -0.78}, "work_function_eV": {"the_layer_alone": 4.14, "with_it": 4.21}, "wavenumbers_cm-1": "304i 192 200 287 481 482 664 759 909 1349 2959 3046", "to_the_nearest_spectators_Å": ["H2–H(l) 2.46", "O4–H(l) 2.57", "O4–C(l) 3.28"], "structure_Å": "C1 0.00 0.00 1.80; H2 -0.55 -0.74 2.40; H3 0.38 0.85 2.39; O4 -1.87 1.09 1.32; Ir(s) 0.46 -0.27 -0.03; Ir(s) -2.29 -0.23 -0.21; Ir(s) -0.94 2.09 -0.21; H(l) -2.21 -2.54 2.17; H(l) -3.65 2.78 2.07; C(l) -4.89 0.07 2.10"}}, "doubts": ["The barrier to getting through the layer from the gas has no estimate here, and may be what limits this step.", "Some of these results are doubtful; see the notes after them."], "notes_on_the_results": {"doubts": ["In rev-vdW-DF2 1 of 3 starts of HCHO* on the clean face didn't stay as they were. The lowest of those became HCO* + H*, 0.55 eV below the given state, which may be short-lived.", "In rev-vdW-DF2 1 of 2 starts of CH2* on the clean face didn't stay as they were. The lowest of those became CH* + H*, 0.62 eV below the given state, which may be short-lived."]}, "run_times": ["a search for a fragment's layers with the learned potential PET-MAD (152 atoms): 3,305 s on 16 vCPUs (AMD EPYC).", "anneals by molecular dynamics, and relaxations with a learned potential, and not DFT (120 atoms): 92 s on one shared H100.", "relaxations with a learned potential, and not DFT (120 atoms): 2 s on one shared H100.", "rev-vdW-DF2 relaxation of a slab in our DFT code, 5 runs (120 atoms): 122 to 191 s each on 16 vCPUs (AMD EPYC, Intel Xeon).", "rev-vdW-DF2 single point on a slab in our DFT code, with a search for lower electronic states, 4 runs (120 to 124 atoms): 62 to 789 s each on 16 vCPUs (AMD EPYC, Intel Xeon).", "a search for a fragment's poses with the learned potential PET-MAD (100 atoms): 155 s on 16 vCPUs (AMD EPYC).", "a search for a step's saddles with the learned potential PET-MAD, 2 runs (100 to 124 atoms): 662 to 1,092 s each on 16 vCPUs (AMD EPYC, Intel Xeon).", "a search for a fragment's poses among spectators with the learned potential PET-MAD (124 atoms): 454 s on 16 vCPUs (AMD EPYC).", "rev-vdW-DF2 search for a saddle and its ends in our DFT code, with the learned potential PET-MAD choosing the steps (124 atoms): 1,277 s on 16 vCPUs (AMD EPYC).", "r²SCAN+rVV10 single point on a slab in our DFT code, with a search for lower electronic states, 2 runs (120 to 124 atoms): 251 to 332 s each on 16 vCPUs (AMD EPYC).", "optB88-vdW single point on a slab in our DFT code, with a search for lower electronic states, 2 runs (120 to 124 atoms): 81 to 157 s each on 16 vCPUs (AMD EPYC, Intel Xeon).", "RPBE single point on a slab in our DFT code, with a search for lower electronic states, 2 runs (120 to 124 atoms): 95 to 204 s each on 16 vCPUs (AMD EPYC, Intel Xeon).", "rev-vdW-DF2 force constants of an adsorbate by finite differences in our DFT code (124 atoms): 1,498 s on 16 vCPUs (Intel Xeon)."]}